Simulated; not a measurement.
{"formula": "Zn2BrCl3", "space_group": "Pmm2", "property": "spin–orbit splittings at the band edges", "method": {"name": "r²SCAN with spin–orbit coupling", "program": "dft", "known_error": "In our tests on 11 semiconductors with no atom heavier than tellurium, r²SCAN's split-off energies were typically 5% under the measured ones (in Carrier and Wei, arXiv:cond-mat/0403409), while its gaps are usually too narrow, and its spin splittings have had only one test against measurement (Sakano et al., arXiv:1205.3005)."}, "notes": ["The bands, and so the gap, were made self-consistent with spin–orbit coupling, with no atom moved.", "Coordinates of k are in the reciprocal axes of the conventional cell.", "The remaining notes are on the crystal's structure and ground state.", "The gap of a halide in r²SCAN+rVV10 is typically 25 to 35% too narrow, by our tests."], "values": {"r²SCAN_gap_without_the_coupling_eV": 3.62, "r²SCAN_gap_with_the_coupling_eV": 3.61, "valence_top_at": "near k = (0, 0.49, 0.02)", "conduction_bottom_at": "Γ", "valence_spin_splitting_meV": 1, "valence_spin_splitting_coefficient_α_eV_Å": "under 0.05", "conduction_spin_splitting_meV": 0, "conduction_spin_splitting_coefficient_α_eV_Å": 0.06}, "structure": {"cell": {"a": 3.69, "b": 3.735, "c": 10.734}, "sites": [["Zn", "1a", 0, 0, 0], ["Zn", "1d", 0.5, 0.5, 0.4847], ["Br", "1b", 0, 0.5, 0.8594], ["Cl", "1b", 0, 0.5, 0.3607], ["Cl", "1c", 0.5, 0, 0.125], ["Cl", "1c", 0.5, 0, 0.6073]], "relaxed_in": "r²SCAN+rVV10", "starting_structure": "a calculated one from the Open Quantum Materials Database"}, "ground_state": {"method": "r²SCAN+rVV10", "program": "dft", "energy_above_hull_meV_per_atom": 4, "magnetic_order": "none"}, "notes_on_the_results": {"notes": ["Without the coupling, neither edge is a threefold level that lies clear of the other bands, so no split-off energy is given.", "Spins at the valence edge: the band's two branches lie within 1 meV of each other. Near the zone-boundary point k = (0, 0.5, 0) they have no splitting that is linear in k, or one with a coefficient under 0.05 eV Å. The fit gives about 0.021, which is too small to be resolved here.", "Spins at the conduction edge: the band's two branches lie within 1 meV of each other. Near Γ they part by 2αk, with a linear coefficient α of 0.06 eV Å along [0 1 0], under 0.05 along [1 0 0], and next to nothing at right angles to both. The spins circle round the point at right angles to k, in Rashba's pattern. Their component along any one axis makes up at most 74% of their squared length, with each direction of k weighted by its splitting squared. Rashba's pattern makes up 94% of the spins' squared length, with the same weights."]}, "run_times": {"this_property": ["r²SCAN single point, 2 runs (6 atoms): 5 s (72 k-points) and 7 s (270 k-points) on 4 vCPUs (AMD EPYC).", "r²SCAN single point with band energies, 3 runs (6 atoms, 72 k-points): from 5 s (bands at 10 k-points) to 9 s (bands at 111 k-points) on 4 vCPUs (AMD EPYC), summing to 20 s.", "r²SCAN+SOC single point with band energies (6 atoms, 72 k-points, with a search for the band edges over many further k-points): 9 s on 16 vCPUs (AMD EPYC).", "Together these used 4.5 vCPU-minutes."]}}